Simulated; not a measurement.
{"formula": "CoOCl2", "space_group": "Immm", "property": "band gap", "method": {"name": "HSE06, without phonons or spin–orbit coupling", "program": "dft", "known_error": "In our tests HSE06 left no gap in two magnets that are measured to have one of about 1 eV or more."}, "notes": ["The calculation keeps the crystal's symmetry, so it could miss a gap that needs orbitals or charges to order, or atoms to pair.", "The remaining notes are on the crystal's structure and ground state.", "r²SCAN+U+rVV10 can choose the wrong magnetic order, or give one to a crystal that really has none."], "caution": "The crystal's structure or ground state is in some doubt; see the notes after the results.", "values": {"band_gap_eV": 0.0, "sizes_of_the_largest_moments_within_atomic_spheres_μB": {"Co": 2.32, "O": 0.57, "Cl": 0.21}}, "structure": {"cell": {"a": 3.466, "b": 3.516, "c": 11.472}, "sites": [["Co", "2a", 0, 0, 0], ["O", "2d", 0.5, 0, 0.5], ["Cl", "4j", 0.5, 0, 0.1435]], "relaxed_in": "r²SCAN+U+rVV10 (U = 2.3 eV on Co)", "starting_structure": "a calculated one from the Alexandria database"}, "ground_state": {"method": "r²SCAN+U+rVV10", "program": "dft", "energy_above_hull_meV_per_atom": 292, "band_gap_eV": 0.0, "magnetic_order": "ferromagnetic", "kind_of_order_is_decided_in_this_method": false}, "notes_on_the_results": {"notes": ["Neither spin has a gap at the Fermi level in HSE06.", "The remaining notes are on the crystal's structure and ground state.", "The magnetic order is undecided, since the lowest states are too close to rank with confidence.", "The crystal comes out as a metal with its U, which suits insulators: a U favours moments, and an order of charges or orbitals that would open a gap can be missed."]}, "run_times": {"this_property": ["HSE06 single point with band energies, 2 runs (4 atoms, 243 k-points, bands at 13 k-points, spin-polarised): 23 to 48 s each on 16 vCPUs (Intel Xeon).", "PBEsol+U single point, 2 runs (4 atoms, 48 k-points, spin-polarised): 5 to 7 s each on 4 vCPUs (Intel Xeon).", "PBEsol+U search for the lowest filling of the orbitals (4 atoms, 48 k-points, spin-polarised, light settings): 14 s on 4 vCPUs (Intel Xeon).", "Together these used 21 vCPU-minutes."]}}